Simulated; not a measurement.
{"formula": "Y5Fe2Ag2", "space_group": "Cmce", "property": "magnetic ground state among collinear orders", "method": {"name": "r²SCAN", "program": "dft", "known_error": "On metals of V to Ni other than oxides and halides in our tests, it told rightly whether a magnet has a net moment or is an antiferromagnet in 82 of 96, made strong magnets' net moments 14% too large on average, and gave moments to 13 of 22 that have no magnetic order. Its competing phases and elements may have used any of our builds. Put on one zero, their energies agreed within 0.13 meV per atom in nine of ten, but about one magnetic run in fifty ended in another state."}, "notes": ["The moments are spins alone, and a site's is that within a sphere whose radius is about 0.4 of its atom's shortest bond.", "A label such as Y1 counts that element's sites, in the structure's order.", "r²SCAN puts the magnetic metals Cr, Fe and Co too low in energy beside many of their compounds, so one that has been made can seem unstable, most of all where that element is among its competing phases.", "Plain r²SCAN's moments in the antiferromagnetic metals that we tested were about right where the measured ones are large, but 1 to 2 μB too high where those are about 2 μB or less. Plain r²SCAN also gives moments, small or large, to many metals that have no magnetic order."], "caution": "Some of these results are doubtful; see the notes after them.", "values": {"magnetic_order": "antiferromagnetic", "kind_of_order_is_decided_in_this_method": true, "net_moment_μB_per_formula_unit": 0.0, "site_moments_μB": {"Y1": [0.24, -0.24], "Y2": [0.21, -0.21], "Fe": [2.43, -2.43]}, "list_of_orders": [{"order": "the ground state's order (spins opposed in none of the Fe–Fe pairs at 2.22 Å, none at 4.18 Å and all at 8.42 Å)", "energy_meV_per_magnetic_atom": -3.5}, {"order": "parallel spins", "energy_meV_per_magnetic_atom": 0}, {"order": "spins opposed in none of the Fe–Fe pairs at 2.22 Å, half at 4.18 Å and half at 8.42 Å", "energy_meV_per_magnetic_atom": 21}, {"order": "spins opposed in none of the Fe–Fe pairs at 2.22 Å, all at 4.18 Å and none at 8.42 Å", "energy_meV_per_magnetic_atom": 99}, {"order": "spins opposed in all of the Fe–Fe pairs at 2.22 Å, none at 4.18 Å and all at 8.42 Å", "energy_meV_per_magnetic_atom": 158}]}, "structure": {"cell": {"a": 16.328, "b": 7.25, "c": 7.404}, "sites": [["Y", "4a", 0, 0, 0], ["Y", "16g", 0.1325, 0.1828, 0.317], ["Fe", "8f", 0, 0.1044, 0.6097], ["Ag", "8d", 0.2194, 0, 0]], "relaxed_in": "r²SCAN", "starting_structure": "a calculated one from the Alexandria database"}, "ground_state": {"method": "r²SCAN", "program": "dft", "energy_above_hull_meV_per_atom": 109}, "notes_on_the_results": {"notes": ["By their coarse meshes of k-points, the list's energies can be several meV off.", "Spins are parallel out to 8.14 Å, and opposed in all of the Fe–Fe pairs at 8.42 Å and in all at 8.59 Å. The spins form alternating (100) layers, 8.2 Å apart.", "This is the lowest state found from 12 collinear starts. The list's distances and energies, per Fe, are from rougher runs with fewer k-points, on the structure relaxed from parallel spins. With the full k-points, and relaxed only where that promised a gain, this state lies 4.7 meV per Fe below parallel spins. Relaxing this order promised next to no gain, so its structure is the one to which the parallel start relaxed. The list leaves out further states, from +103 up."]}}